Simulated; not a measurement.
{"formula": "SrCa2MgPd", "space_group": "P4/mmm", "property": "magnetic moments under pressure", "method": {"name": "r²SCAN, from cells of slightly less and more volume with the shape and atoms relaxed, at 0 K", "program": "dft", "known_error": "In our tests of r²SCAN on three strongly magnetic metals, the net moment's fall with pressure was within 12% of the measured one in two of them, but three times too small in YFe₂, and in 29 crystals whose d ln m/d ln V was 1 or more, another meta-GGA found no magnetic order in half, and typically differed by a factor of two in the rest."}, "notes": ["The remaining notes are on the crystal's structure and ground state.", "r²SCAN can give a metal moments that are too large, or that the real one lacks, and can choose the wrong order."], "structure": {"cell": {"a": 5.593, "c": 5.386}, "sites": [["Sr", "1a", 0, 0, 0], ["Ca", "2e", 0, 0.5, 0.5], ["Mg", "1c", 0.5, 0.5, 0], ["Pd", "1d", 0.5, 0.5, 0.5]], "relaxed_in": "r²SCAN", "starting_structure": "a calculated one from the Alexandria database"}, "values": {"log_moment_slope_with_log_volume": -0.5, "hydrostatic_bulk_modulus_GPa": 29.1}, "ground_state": {"method": "r²SCAN", "program": "dft", "energy_above_hull_meV_per_atom": 86, "magnetic_order": "ferromagnetic"}, "notes_on_the_results": {"notes": ["With 2% less and more volume (steps of 0.02 in ln V), and the shape and atoms relaxed, in the same magnetic order, the pressure changes by +0.60 and −0.56 GPa, which is a bulk modulus of 29.1 GPa. Each 1% of volume changes a by 0.34% and c by 0.32%.", "The integral of the spin density's size, which is 0.21 μB per atom, changes by +0.92% when squeezed and by −1.08% when stretched, so d ln m/d ln V is −0.50. The net moment changes by +0.016 and −0.013 μB per formula unit."]}, "run_times": {"this_property": ["r²SCAN relaxation in a fixed cell, 5 runs (5 atoms, 588 k-points, spin-polarised, 1 step): 6 to 24 s each on 16 vCPUs, summing to 52 s."]}}